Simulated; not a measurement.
{"formula": "ZnGa2Br8", "space_group": "C2/m", "property": "orbital make-up of the electronic states", "method": {"name": "r²SCAN+rVV10, with Löwdin's projections of the states", "program": "our DFT code", "known_error": "In our tests on 61 crystals, our DFT code and VASP agreed within 0.05 eV on a centre and 1 point on a share nine times in ten, but another choice of orbitals often changes a share by 10 to 60% of itself, and typically moves a centre by 0.1 eV, or by 0.3 for an early metal's d and 0.7 for a metal's p."}, "notes": ["Our DFT code projects the states on free atoms' orbitals, made orthogonal by Löwdin's method, and our own script averages over energy, so counts and shares are approximate.", "A shell's centre is the mean energy of the middle 80% of its filled states, over all its element's atoms, and its marks are the means around their 10% and 90% points. Its count includes its share of the bonds, so a formally empty shell has one too.", "In our tests against measurement (in arXiv:1505.05245 and arXiv:2007.11150), r²SCAN put the d states of Zn and Cd 1.6 to 3.2 eV too high.", "Energies are from the valence-band top, and states are counted down to −17 eV. A shell may have gaps between its marks, so its centre is a mean and needn't be a level. Weight in a distant band can pull a mark far out, and the centre too.", "The shares of the highest filled and the lowest empty state are means over any states that are degenerate with them. Those within 0.3 eV can differ, since a flatter band nearby can outweigh that state.", "The rest of the states lies in shells that aren't named, such as most elements' outer s, or in no orbital, as between the atoms. Most metals' empty p shells aren't projected on, so their neighbours' counts and shares take in part of that weight.", "These states are calculated without spin–orbit coupling, which would split Br 4p.", "The remaining notes are on the crystal's structure and ground state.", "The gap of a halide in r²SCAN+rVV10 is typically 25 to 35% too narrow, by our tests."], "caution": "The crystal's structure or ground state is in some doubt; see the notes after the results.", "values": {"filled_shells": {"Zn 3d": {"electrons_per_atom": 10.0, "centre_eV": -5.74, "lower_mark_eV": -5.9, "upper_mark_eV": -5.3}, "Ga 4s": {"electrons_per_atom": 1.0, "centre_eV": -7.18, "lower_mark_eV": -14.6, "upper_mark_eV": -5.0}, "Ga 4p": {"electrons_per_atom": 1.6, "centre_eV": null, "lower_mark_eV": null, "upper_mark_eV": -1.9}, "Br 4p": {"electrons_per_atom": 5.3, "centre_eV": -1.53, "lower_mark_eV": -4.0, "upper_mark_eV": -0.3}}, "shares_within_0.3_eV_of_the_valence_band_top_percent": {"Br 4p": 98, "Zn 3d": 1, "the rest": 1}, "shares_within_0.3_eV_of_the_conduction_band_bottom_percent": {"Ga 4s": 40, "Br 4p": 39, "Ga 4p": 1, "the rest": 19}, "shares_of_the_highest_filled_state_percent": {"Br 4p": 99, "the rest": 1}, "shares_of_the_lowest_empty_state_percent": {"Ga 4s": 42, "Br 4p": 36, "the rest": 22}}, "structure": {"cell": {"a": 13.263, "b": 7.972, "c": 6.25, "beta": 91.63}, "sites": [["Zn", "2a", 0, 0, 0], ["Ga", "4i", 0.1764, 0, 0.6178], ["Br", "4i", 0.1734, 0, 0.2433], ["Br", "4i", 0.3417, 0, 0.7313], ["Br", "8j", 0.0821, 0.2248, 0.7628]], "relaxed_in": "r²SCAN+rVV10", "starting_structure": "a calculated one from the Alexandria database"}, "ground_state": {"method": "r²SCAN+rVV10", "program": "our DFT code", "energy_above_hull_meV_per_atom": 11, "magnetic_order": "none"}, "notes_on_the_results": {"notes": ["Part of Ga 4p lies far down, among the s bands, which pull its lower mark down to −14.4 eV, and can pull its centre too, which comes out at −6.28 eV, so neither is given as a value.", "The remaining notes are on the crystal's structure and ground state.", "The crystal's relaxation moved far from the starting structure."]}, "run_times": {"this_property": ["Our DFT code, r²SCAN+rVV10 single point with density of states (11 atoms, 4×4×4 k-mesh, 576-point k-mesh for the density of states): 31 s on 16 vCPUs (Intel Xeon)."]}}